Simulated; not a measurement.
{"material": "WC on 4H-SiC(0001)", "family": "contacts to silicon carbide", "design": {"semiconductor": "4H-SiC", "face": "(0001)", "contact": "WC"}, "name": "WC on 4H-SiC(0001)", "semiconductor": "4H-SiC", "semiconductor_face": "(0001)", "contact": "WC", "contact_structure": "WC type", "contact_space_group": "P-6m2", "spin": "none, so any magnetic order is left out", "terminating_element": null, "segregated_element": null, "method": "Periodic cells of alternating semiconductor and contact, each with two interfaces and its own orientation of the contact, which takes the strain. The learned potential PET-MAD chose each cell's endings and arrangement. Our DFT code then relaxed all but the semiconductor's middle in r²SCAN (PAW, 480 eV). A barrier joins r²SCAN's Fermi level to the bulk's HSE06 band edges through the electrostatic potential in that middle, with spin–orbit coupling in the valence edge. It is the named face's, and the interface energy is the mean of that face's and the opposite one's. The interface energy is against the bulk semiconductor and the strained contact, whose strain energy is the learned potential's, at the chemical potentials given, which are in the middle of any range that is left free, and against the pure element for any added atoms. That with no reservoir has each cell at the potentials that favour it least, of those that the two crystals allow. A relaxation has settled once its forces are under 0.12 eV/Å and the next step promises under 0.03 eV, or once they are under 0.35 eV/Å and two steps have gained under 0.03 eV.", "check_against_measurements": {"summary": "This method failed its comparison with measurements on such contacts. Against 8 published barriers of cleanly laid or reacted contacts on bare 6H-SiC, it was 0.39 eV off (root mean square), and 0.18 eV too high on average. Seven more, on oxygen-covered 3C-SiC, were 0.71 eV too low. Over all 15, the difference between two contacts was 0.51 eV off, which is worse than the 0.41 eV of predicting none, and had the right sign in only 12 of 23 pairs that differ by 0.2 eV or more. Most compounds, and interface energies, are unchecked. The calculated gaps are 0.11 to 0.14 eV under the measured ones in Hara's thesis (Kyoto University). So these values are this method's, and aren't known to be a real contact's.", "properties": {}}, "notes": ["on this polar face the barrier is rough, as the potential's slope in the semiconductor's middle is followed in a straight line to the face", "every interface is clean and at 0 K; the search lets the outer 3 to 4 Å of each crystal mix, which for a reactive metal can take up most or all of the contact, as that may be only 11 Å thick", "the search is short and can miss the lowest arrangement, and the barriers have no image lowering or band bending", "the k-mesh is shifted to leave out the zone's centre, so states at a band's very edge aren't sampled; a negative barrier means that the Fermi level lies in the band, and its size is rough", "VASP supplied the band edges' small steps from the k-mesh to the true extrema, and the spin–orbit shift", "the search could add or remove outer atoms, so the element that meets the contact needn't be the one that usually ends this face"], "electron_barrier_eV": 1.81, "hole_barrier_eV": 1.33, "hse06_band_gap_eV": 3.14, "interface_energy_J_per_m2": 3.01, "interface_energy_with_no_reservoir_J_per_m2": 3.23, "values_are": "means over the cells", "cells_without_a_result": 0, "barrier_standard_error_eV": 0.65, "barrier_standard_error_is": "from these cells' scatter", "chemical_potentials_against_the_elements_eV": {"Si": -0.48, "C": -0.23, "W": -0.23}, "cells": [{"contact_face": "(10-11)", "contact_strains_percent": [1.0, -2.1], "area_angstrom2": 65.5, "formula": "C114Si80W42", "electron_barrier_eV": 1.16, "hole_barrier_eV": 1.97, "interface_energy_J_per_m2": 3.55, "rough_electron_barrier_at_the_opposite_face_eV": 1.27, "k_mesh": [4, 4, 1], "largest_force_eV_per_angstrom": 0.084, "relaxation_settled": true, "thickest_mixed_layer_angstrom": 0.0, "contact_atoms": 84, "contact_atoms_over_3.6_angstrom_from_the_semiconductors": 58, "structure_from_the_learned_potential": {"lattice_angstrom": [[-1.538, 7.991, 0.0], [-7.689, -2.664, 0.0], [-2.41, -0.901, 38.003]], "species": ["C", "C", "C", "C", "C", "C", "W", "W", "W", "W", "W", "W", "C", "C", "C", "C", "C", "C", "W", "W", "W", "W", "W", "W", "Si", "Si", "Si", "Si", "Si", "Si", "Si", "Si", "C", "C", "C", "C", "C", "C", "C", "C", "Si", "Si", "Si", "Si", "Si", "Si", "Si", "Si", "C", "C", "C", "C", "C", "C", "C", "C", "Si", "Si", "Si", "Si", "Si", "Si", "Si", "Si", "C", "C", "C", "C", "C", "C", "C", "C", "Si", "Si", "Si", "Si", "Si", "Si", "Si", "Si", "C", "C", "C", "C", "C", "C", "C", "C", "Si", "Si", "Si", "Si", "Si", "Si", "Si", "Si", "C", "C", "C", "C", "C", "C", "C", "C", "Si", "Si", "Si", "Si", "Si", "Si", "Si", "Si", "C", "C", "C", "C", "C", "C", "C", "C", "Si", "Si", "Si", "Si", "Si", "Si", "Si", "Si", "C", "C", "C", "C", "C", "C", "C", "C", "Si", "Si", "Si", "Si", "Si", "Si", "Si", "Si", "C", "C", "C", "C", "C", "C", "C", "C", "Si", "Si", "Si", "Si", "Si", "Si", "Si", "Si", "C", "C", "C", "C", "C", "C", "C", "C", "Si", "Si", "Si", "Si", "Si", "Si", "Si", "Si", "C", "C", "C", "C", "C", "C", "W", "W", "W", "W", "W", "W", "C", "C", "C", "C", "C", "C", "W", "W", "W", "W", "W", "W", "C", "C", "C", "C", "C", "C", "W", "W", "W", "W", "W", "W", "C", "C", "C", "C", "C", "C", "W", "W", "W", "W", "W", "W", "C", "C", "C", "C", "C", "C", "W", "W", "W", "W", "W", "W"], "cartesian_positions_angstrom": [[-6.538, 2.092, -16.294], [-2.699, 3.421, -16.295], [-8.327, 4.312, -16.273], [-4.745, -0.127, -16.269], [-0.895, 1.2, -16.271], [-4.494, 5.639, -16.267], [-2.323, 5.583, -15.972], [-2.574, -0.186, -15.964], [-8.219, 0.686, -15.962], [-4.374, 2.036, -15.96], [-6.427, -1.527, -15.931], [-6.167, 4.242, -15.928], [-1.039, 4.768, -14.483], [-2.809, 7.041, -14.462], [-3.072, 1.268, -14.447], [-6.678, 5.662, -14.431], [-6.923, -0.105, -14.426], [-4.895, 3.455, -14.312], [-6.548, 2.041, -14.093], [-2.754, 3.433, -14.068], [-4.491, 5.702, -14.01], [-8.345, 4.224, -14.008], [-4.733, -0.093, -14.0], [-0.939, 1.203, -13.96], [-4.546, 2.318, -12.544], [-2.734, -0.144, -12.408], [-6.518, 5.631, -12.402], [-6.567, -0.141, -12.292], [-2.71, 5.341, -12.257], [-7.918, 2.514, -12.109], [-1.373, 2.956, -12.108], [-7.467, -2.464, -12.067], [-4.623, 2.622, -10.554], [-3.034, -0.032, -10.471], [-6.183, 5.346, -10.466], [-6.206, 0.012, -10.391], [-3.034, 5.311, -10.388], [-1.547, 2.673, -10.293], [-7.687, 2.684, -10.286], [-7.683, -2.652, -10.264], [-4.622, 4.423, -9.906], [-4.621, -0.872, -9.838], [-3.09, 1.752, -9.823], [-6.142, 1.775, -9.785], [-3.074, 7.085, -9.746], [-7.668, 4.455, -9.712], [-7.697, -0.868, -9.67], [-1.534, 4.446, -9.662], [-4.62, 4.424, -7.961], [-4.614, -0.888, -7.923], [-3.09, 1.764, -7.915], [-6.141, 1.774, -7.888], [-3.08, 7.097, -7.87], [-7.679, 4.447, -7.845], [-7.692, -0.88, -7.819], [-1.54, 4.444, -7.815], [-4.622, 6.198, -7.276], [-3.093, 3.542, -7.259], [-4.613, 0.879, -7.257], [-6.138, 3.548, -7.252], [-1.552, 0.886, -7.236], [-6.14, -1.768, -7.228], [-1.538, 6.225, -7.214], [-7.68, 0.898, -7.211], [-1.544, 0.889, -5.348], [-3.083, 3.547, -5.361], [-6.146, -1.773, -5.343], [-7.686, 0.894, -5.333], [-1.538, 6.222, -5.336], [-4.617, 6.206, -5.371], [-4.612, 0.882, -5.36], [-6.145, 3.549, -5.356], [-7.689, -0.888, -4.721], [-1.543, 4.44, -4.723], [-4.609, -0.89, -4.724], [-6.145, 1.776, -4.721], [-7.684, 4.44, -4.721], [-3.083, 7.102, -4.725], [-3.081, 1.774, -4.724], [-4.614, 4.437, -4.725], [-7.69, -0.888, -2.836], [-1.538, 4.44, -2.836], [-4.614, -0.888, -2.836], [-6.152, 1.776, -2.836], [-7.69, 4.44, -2.836], [-3.076, 7.103, -2.836], [-3.076, 1.776, -2.836], [-4.614, 4.44, -2.836], [-6.152, 0.0, -2.205], [-7.69, 2.664, -2.205], [-3.076, 0.0, -2.205], [-4.614, 2.664, -2.205], [-6.152, 5.327, -2.205], [0.0, 0.0, -2.205], [-1.538, 2.664, -2.205], [-3.076, 5.327, -2.205], [-6.152, 0.0, -0.312], [-7.69, 2.664, -0.312], [-3.076, 0.0, -0.312], [-4.614, 2.664, -0.312], [-6.152, 5.327, -0.312], [0.0, 0.0, -0.312], [-1.538, 2.664, -0.312], [-3.076, 5.327, -0.312], [-7.69, -0.888, 0.312], [-1.538, 4.44, 0.312], [-4.614, -0.888, 0.312], [-6.152, 1.776, 0.312], [-7.69, 4.44, 0.312], [-3.076, 7.103, 0.312], [-3.076, 1.776, 0.312], [-4.614, 4.44, 0.312], [-7.69, -0.888, 2.199], [-1.538, 4.44, 2.199], [-4.614, -0.888, 2.199], [-6.152, 1.776, 2.199], [-7.69, 4.44, 2.199], [-3.076, 7.103, 2.199], [-3.076, 1.776, 2.199], [-4.614, 4.44, 2.199], [-1.538, 0.888, 2.83], [-3.076, 3.552, 2.83], [-6.152, -1.776, 2.83], [-7.69, 0.888, 2.83], [-1.538, 6.215, 2.83], [-4.614, 6.215, 2.83], [-4.614, 0.888, 2.83], [-6.152, 3.552, 2.83], [-1.532, 0.887, 4.729], [-3.07, 3.557, 4.724], [-6.158, -1.777, 4.735], [-7.693, 0.884, 4.739], [-1.536, 6.207, 4.734], [-4.61, 6.224, 4.72], [-4.611, 0.897, 4.723], [-6.154, 3.554, 4.727], [-7.694, -0.892, 5.371], [-1.537, 4.434, 5.372], [-4.616, -0.881, 5.328], [-6.155, 1.776, 5.343], [-7.697, 4.434, 5.355], [-3.068, 7.103, 5.351], [-3.064, 1.784, 5.337], [-4.609, 4.448, 5.327], [-4.608, 4.456, 7.201], [-4.614, -0.88, 7.204], [-3.058, 1.795, 7.22], [-6.156, 1.768, 7.234], [-3.065, 7.11, 7.249], [-7.7, 4.425, 7.259], [-7.698, -0.898, 7.295], [-1.54, 4.432, 7.298], [-4.606, 2.68, 7.803], [-6.148, 5.334, 7.811], [-3.076, 0.02, 7.824], [-6.142, -0.011, 7.86], [-7.682, 2.649, 7.895], [-3.091, 5.341, 7.887], [-1.537, 7.977, 7.923], [-1.545, 2.658, 7.942], [-4.622, 2.697, 9.649], [-3.095, 0.06, 9.67], [-6.154, 5.335, 9.674], [-6.125, -0.02, 9.775], [-3.133, 5.376, 9.787], [-7.674, 2.644, 9.853], [-1.544, 7.986, 9.896], [-1.57, 2.682, 9.942], [-6.061, 1.764, 10.301], [-4.543, -0.911, 10.342], [-7.61, 4.453, 10.351], [-4.686, 4.421, 10.364], [-3.2, 1.781, 10.406], [-3.194, 7.165, 10.446], [-7.642, -0.844, 10.495], [-1.607, 4.544, 10.518], [-5.351, 4.19, 12.235], [-3.564, 1.945, 12.259], [-1.795, -0.308, 12.264], [-1.545, 5.428, 12.282], [-5.66, -1.621, 12.351], [-7.433, 0.576, 12.347], [-7.106, 2.711, 12.461], [-8.886, 4.963, 12.479], [-5.335, 0.487, 12.566], [-1.447, 1.862, 12.567], [-5.1, 6.289, 12.642], [-3.275, 4.054, 12.673], [-7.618, 4.169, 14.087], [-5.822, 1.96, 14.109], [-0.187, 1.055, 14.122], [-4.025, -0.268, 14.166], [-1.96, 3.268, 14.165], [-3.754, 5.498, 14.172], [-3.648, 1.871, 14.424], [-5.453, 4.098, 14.422], [-1.848, -0.343, 14.42], [-1.586, 5.436, 14.425], [-7.49, 0.555, 14.451], [-5.714, -1.676, 14.457], [-4.162, 3.306, 16.021], [-5.952, 5.522, 16.032], [-7.998, 1.992, 16.03], [-6.207, -0.236, 16.042], [-2.103, 6.87, 16.023], [-2.364, 1.09, 16.024], [-3.791, 5.465, 16.348], [-4.049, -0.306, 16.35], [-7.639, 4.132, 16.336], [-5.843, 1.918, 16.339], [-0.208, 1.023, 16.345], [-1.998, 3.244, 16.35], [-2.507, 4.676, 17.933], [-4.3, 6.896, 17.935], [-6.355, 3.343, 17.93], [-4.559, 1.125, 17.932], [-8.15, 5.559, 17.932], [-0.715, 2.452, 17.933], [-2.142, 6.83, 18.245], [-2.398, 1.057, 18.244], [-5.988, 5.497, 18.242], [-4.194, 3.277, 18.241], [-6.245, -0.274, 18.243], [-8.039, 1.948, 18.242], [-8.548, 3.378, 19.841], [-1.115, 0.266, 19.842], [-4.703, 4.707, 19.826], [-2.909, 2.484, 19.83], [-4.958, -1.066, 19.83], [-6.755, 1.158, 19.83], [-8.184, 5.529, 20.151], [-0.747, 2.42, 20.144], [-4.332, 6.865, 20.146], [-2.54, 4.644, 20.141], [-4.591, 1.091, 20.139], [-6.391, 3.314, 20.142]]}, "structure_relaxed_in_r2scan": {"lattice_angstrom": [[-1.538, 7.991, 0.0], [-7.689, -2.664, 0.0], [-2.499, -0.909, 37.905]], "species": ["C", "C", "C", "C", "C", "C", "W", "W", "W", "W", "W", "W", "C", "C", "C", "C", "C", "C", "W", "W", "W", "W", "W", "W", "Si", "Si", "Si", "Si", "Si", "Si", "Si", "Si", "C", "C", "C", "C", "C", "C", "C", "C", "Si", "Si", "Si", "Si", "Si", "Si", "Si", "Si", "C", "C", "C", "C", "C", "C", "C", "C", "Si", "Si", "Si", "Si", "Si", "Si", "Si", "Si", "C", "C", "C", "C", "C", "C", "C", "C", "Si", "Si", "Si", "Si", "Si", "Si", "Si", "Si", "C", "C", "C", "C", "C", "C", "C", "C", "Si", "Si", "Si", "Si", "Si", "Si", "Si", "Si", "C", "C", "C", "C", "C", "C", "C", "C", "Si", "Si", "Si", "Si", "Si", "Si", "Si", "Si", "C", "C", "C", "C", "C", "C", "C", "C", "Si", "Si", "Si", "Si", "Si", "Si", "Si", "Si", "C", "C", "C", "C", "C", "C", "C", "C", "Si", "Si", "Si", "Si", "Si", "Si", "Si", "Si", "C", "C", "C", "C", "C", "C", "C", "C", "Si", "Si", "Si", "Si", "Si", "Si", "Si", "Si", "C", "C", "C", "C", "C", "C", "C", "C", "Si", "Si", "Si", "Si", "Si", "Si", "Si", "Si", "C", "C", "C", "C", "C", "C", "W", "W", "W", "W", "W", "W", "C", "C", "C", "C", "C", "C", "W", "W", "W", "W", "W", "W", "C", "C", "C", "C", "C", "C", "W", "W", "W", "W", "W", "W", "C", "C", "C", "C", "C", "C", "W", "W", "W", "W", "W", "W", "C", "C", "C", "C", "C", "C", "W", "W", "W", "W", "W", "W"], "cartesian_positions_angstrom": [[-6.53, 2.061, -16.24], [-2.681, 3.383, -16.259], [-8.314, 4.276, -16.236], [-4.727, -0.172, -16.232], [-0.878, 1.158, -16.239], [-4.482, 5.604, -16.228], [-2.307, 5.544, -15.944], [-2.553, -0.221, -15.936], [-8.211, 0.644, -15.932], [-4.365, 1.99, -15.918], [-6.414, -1.562, -15.902], [-6.156, 4.206, -15.88], [-1.049, 4.706, -14.433], [-2.813, 6.986, -14.445], [-3.064, 1.202, -14.406], [-6.679, 5.625, -14.37], [-6.932, -0.168, -14.373], [-4.896, 3.411, -14.26], [-6.56, 1.975, -14.08], [-2.766, 3.373, -14.081], [-4.484, 5.629, -14.003], [-8.359, 4.158, -14.034], [-4.736, -0.144, -14.023], [-0.958, 1.134, -13.982], [-4.536, 2.346, -12.526], [-2.721, -0.19, -12.43], [-6.516, 5.595, -12.386], [-6.558, -0.254, -12.286], [-2.682, 5.317, -12.242], [-7.936, 2.497, -12.087], [-1.375, 3.001, -12.101], [-7.459, -2.514, -12.065], [-4.626, 2.631, -10.557], [-3.036, -0.023, -10.485], [-6.186, 5.35, -10.457], [-6.208, 0.013, -10.396], [-3.024, 5.312, -10.372], [-1.532, 2.682, -10.283], [-7.689, 2.694, -10.268], [-7.682, -2.651, -10.255], [-4.618, 4.43, -9.905], [-4.617, -0.869, -9.841], [-3.083, 1.758, -9.835], [-6.144, 1.781, -9.791], [-3.079, 7.089, -9.751], [-7.669, 4.462, -9.702], [-7.693, -0.87, -9.668], [-1.532, 4.45, -9.65], [-4.621, 4.429, -7.954], [-4.613, -0.881, -7.919], [-3.09, 1.768, -7.916], [-6.14, 1.776, -7.886], [-3.083, 7.102, -7.867], [-7.679, 4.45, -7.832], [-7.691, -0.878, -7.814], [-1.539, 4.447, -7.803], [-4.623, 6.203, -7.275], [-3.094, 3.545, -7.262], [-4.612, 0.885, -7.257], [-6.138, 3.55, -7.251], [-1.553, 0.889, -7.24], [-6.139, -1.765, -7.228], [-1.541, 6.229, -7.216], [-7.679, 0.9, -7.213], [-1.545, 0.893, -5.346], [-3.085, 3.55, -5.359], [-6.145, -1.77, -5.34], [-7.685, 0.895, -5.33], [-1.539, 6.225, -5.334], [-4.617, 6.21, -5.366], [-4.612, 0.886, -5.355], [-6.145, 3.551, -5.352], [-7.688, -0.886, -4.722], [-1.542, 4.443, -4.725], [-4.61, -0.887, -4.725], [-6.145, 1.777, -4.722], [-7.684, 4.442, -4.722], [-3.082, 7.106, -4.726], [-3.08, 1.778, -4.725], [-4.615, 4.44, -4.726], [-7.69, -0.888, -2.836], [-1.538, 4.44, -2.836], [-4.614, -0.888, -2.836], [-6.152, 1.776, -2.836], [-7.69, 4.44, -2.836], [-3.076, 7.103, -2.836], [-3.076, 1.776, -2.836], [-4.614, 4.44, -2.836], [-6.152, 0.0, -2.205], [-7.69, 2.664, -2.205], [-3.076, 0.0, -2.205], [-4.614, 2.664, -2.205], [-6.152, 5.327, -2.205], [0.0, 0.0, -2.205], [-1.538, 2.664, -2.205], [-3.076, 5.327, -2.205], [-6.152, 0.0, -0.312], [-7.69, 2.664, -0.312], [-3.076, 0.0, -0.312], [-4.614, 2.664, -0.312], [-6.152, 5.327, -0.312], [0.0, 0.0, -0.312], [-1.538, 2.664, -0.312], [-3.076, 5.327, -0.312], [-7.69, -0.888, 0.312], [-1.538, 4.44, 0.312], [-4.614, -0.888, 0.312], [-6.152, 1.776, 0.312], [-7.69, 4.44, 0.312], [-3.076, 7.103, 0.312], [-3.076, 1.776, 0.312], [-4.614, 4.44, 0.312], [-7.69, -0.888, 2.199], [-1.538, 4.44, 2.199], [-4.614, -0.888, 2.199], [-6.152, 1.776, 2.199], [-7.69, 4.44, 2.199], [-3.076, 7.103, 2.199], [-3.076, 1.776, 2.199], [-4.614, 4.44, 2.199], [-1.538, 0.888, 2.83], [-3.076, 3.552, 2.83], [-6.152, -1.776, 2.83], [-7.69, 0.888, 2.83], [-1.538, 6.215, 2.83], [-4.614, 6.215, 2.83], [-4.614, 0.888, 2.83], [-6.152, 3.552, 2.83], [-1.528, 0.887, 4.729], [-3.064, 3.56, 4.717], [-6.151, -1.776, 4.73], [-7.691, 0.883, 4.738], [-1.535, 6.208, 4.728], [-4.608, 6.225, 4.716], [-4.608, 0.901, 4.718], [-6.148, 3.557, 4.725], [-7.687, -0.891, 5.374], [-1.535, 4.437, 5.373], [-4.611, -0.876, 5.327], [-6.153, 1.777, 5.342], [-7.694, 4.435, 5.347], [-3.064, 7.1, 5.354], [-3.059, 1.789, 5.334], [-4.601, 4.451, 5.327], [-4.603, 4.457, 7.196], [-4.606, -0.873, 7.195], [-3.052, 1.801, 7.206], [-6.153, 1.769, 7.227], [-3.06, 7.102, 7.25], [-7.696, 4.431, 7.239], [-7.687, -0.894, 7.296], [-1.54, 4.436, 7.297], [-4.603, 2.679, 7.791], [-6.148, 5.34, 7.792], [-3.065, 0.028, 7.812], [-6.126, -0.006, 7.869], [-7.677, 2.658, 7.88], [-3.093, 5.332, 7.911], [-1.53, 7.978, 7.92], [-1.535, 2.66, 7.948], [-4.62, 2.701, 9.624], [-3.077, 0.079, 9.639], [-6.171, 5.35, 9.635], [-6.108, -0.013, 9.788], [-3.145, 5.355, 9.853], [-7.67, 2.662, 9.807], [-1.543, 7.983, 9.854], [-1.546, 2.7, 9.914], [-6.057, 1.788, 10.308], [-4.504, -0.902, 10.338], [-7.611, 4.471, 10.363], [-4.757, 4.406, 10.352], [-3.189, 1.792, 10.39], [-3.192, 7.185, 10.452], [-7.617, -0.856, 10.546], [-1.562, 4.536, 10.532], [-5.321, 4.224, 12.183], [-3.552, 1.938, 12.225], [-1.796, -0.311, 12.255], [-1.546, 5.432, 12.28], [-5.683, -1.617, 12.344], [-7.46, 0.582, 12.335], [-7.133, 2.698, 12.468], [-8.913, 4.947, 12.498], [-5.363, 0.47, 12.531], [-1.467, 1.845, 12.565], [-5.128, 6.307, 12.616], [-3.265, 4.05, 12.631], [-7.648, 4.146, 14.074], [-5.862, 1.941, 14.076], [-0.22, 1.034, 14.12], [-4.068, -0.284, 14.126], [-2.005, 3.256, 14.139], [-3.784, 5.476, 14.134], [-3.69, 1.864, 14.383], [-5.479, 4.089, 14.384], [-1.888, -0.35, 14.394], [-1.622, 5.424, 14.404], [-7.529, 0.536, 14.414], [-5.749, -1.7, 14.419], [-4.205, 3.293, 15.989], [-5.984, 5.503, 15.997], [-8.044, 1.967, 16.002], [-6.244, -0.254, 16.006], [-2.151, 6.849, 15.997], [-2.413, 1.078, 15.993], [-3.838, 5.441, 16.306], [-4.097, -0.329, 16.308], [-7.688, 4.108, 16.305], [-5.893, 1.893, 16.301], [-0.258, 0.997, 16.313], [-2.049, 3.216, 16.311], [-2.565, 4.646, 17.892], [-4.358, 6.865, 17.889], [-6.409, 3.313, 17.885], [-4.618, 1.096, 17.887], [-8.201, 5.531, 17.89], [-0.77, 2.425, 17.893], [-2.198, 6.799, 18.2], [-2.457, 1.027, 18.199], [-6.042, 5.466, 18.194], [-4.25, 3.248, 18.192], [-6.302, -0.305, 18.197], [-8.098, 1.916, 18.202], [-8.614, 3.343, 19.793], [-1.174, 0.232, 19.788], [-4.768, 4.67, 19.781], [-2.971, 2.452, 19.781], [-5.02, -1.098, 19.781], [-6.82, 1.12, 19.786], [-8.248, 5.491, 20.092], [-0.814, 2.379, 20.086], [-4.395, 6.831, 20.083], [-2.606, 4.606, 20.085], [-4.658, 1.05, 20.079], [-6.459, 3.273, 20.085]]}}, {"contact_face": "(0001)", "contact_strains_percent": [5.6, 5.6], "area_angstrom2": 24.6, "formula": "C39Si27W15", "electron_barrier_eV": 2.45, "hole_barrier_eV": 0.68, "interface_energy_J_per_m2": 2.46, "rough_electron_barrier_at_the_opposite_face_eV": 0.8, "k_mesh": [6, 6, 1], "largest_force_eV_per_angstrom": 0.076, "relaxation_settled": true, "thickest_mixed_layer_angstrom": 0.0, "contact_atoms": 27, "contact_atoms_over_3.6_angstrom_from_the_semiconductors": 15, "structure_from_the_learned_potential": {"lattice_angstrom": [[0.0, 5.327, 0.0], [-4.614, -2.664, 0.0], [1.537, 2.681, 36.144]], "species": ["W", "W", "W", "C", "C", "C", "W", "W", "W", "Si", "Si", "Si", "C", "C", "C", "Si", "Si", "Si", "C", "C", "C", "Si", "Si", "Si", "C", "C", "C", "Si", "Si", "Si", "C", "C", "C", "Si", "Si", "Si", "C", "C", "C", "Si", "Si", "Si", "C", "C", "C", "Si", "Si", "Si", "C", "C", "C", "Si", "Si", "Si", "C", "C", "C", "Si", "Si", "Si", "C", "C", "C", "W", "W", "W", "C", "C", "C", "W", "W", "W", "C", "C", "C", "W", "W", "W", "C", "C", "C"], "cartesian_positions_angstrom": [[-3.079, 3.546, -16.836], [-1.541, 0.882, -16.836], [-4.617, 0.882, -16.836], [-4.617, 2.661, -15.439], [-3.079, -0.003, -15.439], [-1.541, 2.661, -15.439], [-1.539, 0.886, -14.032], [-4.615, 0.886, -14.032], [-3.077, 3.549, -14.032], [-1.538, 2.662, -12.262], [-4.614, 2.662, -12.262], [-3.076, -0.001, -12.262], [-4.614, 2.661, -10.384], [-1.539, 2.661, -10.384], [-3.076, -0.003, -10.384], [-3.076, 1.774, -9.759], [-4.614, -0.89, -9.759], [-1.538, 4.437, -9.76], [-3.075, 1.774, -7.881], [-4.614, -0.89, -7.88], [-1.537, 4.438, -7.881], [-3.075, 3.55, -7.239], [-4.613, 0.886, -7.238], [-1.537, 0.886, -7.238], [-1.538, 0.888, -5.352], [-3.076, -1.776, -5.353], [-4.614, 0.888, -5.351], [-4.614, -0.888, -4.721], [-1.539, 4.44, -4.721], [-3.076, 1.776, -4.721], [-4.614, -0.888, -2.836], [-1.538, 4.44, -2.836], [-3.076, 1.776, -2.836], [-3.076, 0.0, -2.205], [0.0, 0.0, -2.205], [-1.538, 2.664, -2.205], [-3.076, 0.0, -0.312], [0.0, 0.0, -0.312], [-1.538, 2.664, -0.312], [-4.614, -0.888, 0.312], [-1.538, 4.44, 0.312], [-3.076, 1.776, 0.312], [-4.614, -0.888, 2.199], [-1.538, 4.44, 2.199], [-3.076, 1.776, 2.199], [-1.538, 0.888, 2.83], [-3.076, -1.776, 2.83], [-4.614, 0.888, 2.83], [-1.536, 0.889, 4.718], [-3.074, -1.775, 4.718], [-4.612, 0.889, 4.718], [-4.612, -0.888, 5.356], [-1.537, 4.44, 5.356], [-3.074, 1.776, 5.356], [-3.076, 1.778, 7.235], [-1.538, 4.442, 7.234], [-4.614, -0.886, 7.234], [-1.538, 2.665, 7.884], [-3.076, 0.002, 7.884], [-4.614, 2.666, 7.884], [-1.542, 2.667, 9.707], [-0.004, 5.33, 9.707], [-3.08, 0.003, 9.707], [-3.078, 3.554, 10.9], [-4.616, 0.89, 10.9], [-1.54, 0.89, 10.9], [-3.076, 0.008, 12.367], [-1.538, 2.671, 12.367], [-4.614, 2.671, 12.367], [-4.617, 0.896, 13.713], [-3.079, -1.768, 13.713], [-1.541, 0.896, 13.713], [-1.54, 2.673, 15.125], [-3.078, 0.009, 15.125], [-4.616, -2.654, 15.125], [-3.08, -1.766, 16.516], [-4.617, 0.898, 16.516], [-1.542, 0.898, 16.516], [-1.541, 2.675, 17.914], [-3.079, 0.011, 17.914], [-4.617, -2.653, 17.914]]}, "structure_relaxed_in_r2scan": {"lattice_angstrom": [[0.0, 5.327, 0.0], [-4.614, -2.664, 0.0], [1.53, 2.674, 36.087]], "species": ["W", "W", "W", "C", "C", "C", "W", "W", "W", "Si", "Si", "Si", "C", "C", "C", "Si", "Si", "Si", "C", "C", "C", "Si", "Si", "Si", "C", "C", "C", "Si", "Si", "Si", "C", "C", "C", "Si", "Si", "Si", "C", "C", "C", "Si", "Si", "Si", "C", "C", "C", "Si", "Si", "Si", "C", "C", "C", "Si", "Si", "Si", "C", "C", "C", "Si", "Si", "Si", "C", "C", "C", "W", "W", "W", "C", "C", "C", "W", "W", "W", "C", "C", "C", "W", "W", "W", "C", "C", "C"], "cartesian_positions_angstrom": [[-3.086, 3.556, -16.829], [-1.548, 0.892, -16.829], [-4.623, 0.892, -16.829], [-4.626, 2.669, -15.406], [-3.088, 0.005, -15.406], [-1.55, 2.669, -15.406], [-1.54, 0.887, -14.046], [-4.615, 0.887, -14.046], [-3.078, 3.551, -14.046], [-1.537, 2.662, -12.262], [-4.613, 2.662, -12.262], [-3.075, -0.002, -12.262], [-4.613, 2.661, -10.387], [-1.537, 2.661, -10.387], [-3.075, -0.002, -10.387], [-3.075, 1.774, -9.761], [-4.612, -0.89, -9.761], [-1.537, 4.437, -9.761], [-3.075, 1.775, -7.879], [-4.613, -0.89, -7.879], [-1.537, 4.438, -7.879], [-3.075, 3.551, -7.24], [-4.613, 0.886, -7.239], [-1.538, 0.887, -7.239], [-1.538, 0.887, -5.351], [-3.076, -1.776, -5.352], [-4.613, 0.887, -5.351], [-4.614, -0.889, -4.718], [-1.538, 4.439, -4.718], [-3.076, 1.775, -4.718], [-4.614, -0.888, -2.836], [-1.538, 4.44, -2.836], [-3.076, 1.776, -2.836], [-3.076, 0.0, -2.205], [0.0, 0.0, -2.205], [-1.538, 2.664, -2.205], [-3.076, 0.0, -0.312], [0.0, 0.0, -0.312], [-1.538, 2.664, -0.312], [-4.614, -0.888, 0.312], [-1.538, 4.44, 0.312], [-3.076, 1.776, 0.312], [-4.614, -0.888, 2.199], [-1.538, 4.44, 2.199], [-3.076, 1.776, 2.199], [-1.538, 0.888, 2.83], [-3.076, -1.776, 2.83], [-4.614, 0.888, 2.83], [-1.534, 0.885, 4.718], [-3.072, -1.778, 4.718], [-4.61, 0.885, 4.718], [-4.609, -0.891, 5.354], [-1.533, 4.437, 5.354], [-3.071, 1.773, 5.354], [-3.069, 1.773, 7.235], [-1.531, 4.436, 7.235], [-4.606, -0.892, 7.235], [-1.529, 2.659, 7.871], [-3.067, -0.004, 7.871], [-4.606, 2.66, 7.871], [-1.537, 2.665, 9.728], [0.0, 5.329, 9.728], [-3.075, 0.002, 9.728], [-3.092, 3.564, 10.856], [-4.63, 0.9, 10.856], [-1.555, 0.9, 10.856], [-3.104, 0.02, 12.348], [-1.566, 2.684, 12.348], [-4.642, 2.684, 12.348], [-4.638, 0.906, 13.668], [-3.1, -1.758, 13.668], [-1.562, 0.906, 13.668], [-1.558, 2.679, 15.089], [-3.096, 0.016, 15.089], [-4.634, -2.648, 15.089], [-3.095, -1.761, 16.462], [-4.633, 0.903, 16.462], [-1.557, 0.903, 16.462], [-1.557, 2.679, 17.877], [-3.095, 0.015, 17.877], [-4.633, -2.648, 17.877]]}}], "notes_on_the_results": {"notes": ["the search could add or remove atoms at the chemical potentials given, as if from a reservoir, and the interface energy includes what that gained; had the two crystals been their only source, with pure elements left over, the same cells would give 3.23 J/m², or less if those elements reacted in turn"]}, "run_times": ["structure search with the learned potential PET-MAD, 7 runs (81 to 269 atoms): 423 to 1,191 s each on 16 vCPUs (AMD EPYC).", "r²SCAN relaxation in our DFT code, 2 runs (81 to 236 atoms): 81 to 291 s each on 16 vCPUs (AMD EPYC).", "r²SCAN single point in our DFT code (236 atoms): 859 s on 16 vCPUs (AMD EPYC).", "r²SCAN single point in our DFT code (81 atoms): 63 s on 16 vCPUs (AMD EPYC)."]}